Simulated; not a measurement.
{"formula": "Zr6InSb2", "space_group": "P-62m", "property": "Bader charges", "method": {"name": "r²SCAN, with Bader's analysis of the density", "program": "our DFT code", "known_error": "In our tests on over 100 crystals, our DFT code's and VASP's mean charges of an element differed by 0.01 e in the median, and by about 0.3 e at most, in perchlorates, where our DFT code's match a calculation with all the electrons."}, "notes": ["A Bader charge is not an oxidation state: in a salt it's usually smaller, and in an alloy it also counts how the atoms share the space.", "Our own script averages the atoms' charges, and gives any maximum of the density on a bond between two like atoms of a non-metal or metalloid to those atoms.", "Electrons between the atoms, as in an electride, count as an atom's unless the density has a maximum there.", "The values leave out spin–orbit coupling."], "values": {"mean_charges_e": {"Zr": 0.94, "In": -1.89, "Sb": -1.89}, "mean_basin_volumes_Å3": {"Zr": 19.0, "In": 27.9, "Sb": 32.2}}, "structure": {"cell": {"a": 7.734, "c": 3.986}, "sites": [["Zr", "3f", 0.4088, 0, 0], ["Zr", "3g", 0.7437, 0, 0.5], ["In", "1a", 0, 0, 0], ["Sb", "2d", "1/3", "2/3", 0.5]], "relaxed_in": "r²SCAN", "starting_structure": "a calculated one from the Alexandria database"}, "ground_state": {"method": "r²SCAN", "program": "our DFT code", "energy_above_hull_meV_per_atom": 30, "magnetic_order": "none"}, "run_times": {"this_property": ["Our DFT code, r²SCAN single point with Bader charges (9 atoms, 637 k-points): 31 s on 4 vCPUs (AMD EPYC)."]}}